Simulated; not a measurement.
{"material": "In₀.₁₂₅Al₀.₆₈₇₅Ga₀.₁₈₇₅N/AlN on AlN(0001)", "family": "junctions of wurtzite nitrides and oxides", "design": {"substrate": "AlN", "face": "0001", "first": "In0.125Al0.6875Ga0.1875N", "second": "AlN"}, "junction": "In₀.₁₂₅Al₀.₆₈₇₅Ga₀.₁₈₇₅N/AlN on AlN(0001)", "substrate": "AlN", "face": "0001", "method": "VASP 6.6.1, with our DFT code for larger cells. Each layer is strained to the substrate's lattice and relaxed in r²SCAN+rVV10. Its band edges are HSE06's, plus the shift that spin–orbit coupling gives the valence edge in r²SCAN. A superlattice of the two, relaxed in r²SCAN, lines them up. An alloy's conduction edge is the centre of its lowest unfolded valley. For the first layer, our DFT code then relaxed the small cell and several random ones of 256 atoms in r²SCAN+rVV10, under the same strain, and calculated their levels in HSE06. The random cells' mean edges take the place of the small cell's. They are lined up with that cell by the mean potential at their atoms. The two programs' energies are matched at the small cell's highest filled and lowest empty levels, and our DFT code's unfolded weights are scaled to match VASP's in the small cell. The superlattice, the spin–orbit shift and the structures that are shown are the small cell's.", "check_against_measurements": {"summary": "Against ten measured wurtzite junctions, all with GaN or ZnO as one side, changes in the barrier for holes were worse than predicting none. That comes from ScAlN on GaN, which missed a second-hand value (Jin et al., 2020, as quoted by Lonergan et al., 2026) by 0.79 eV. Our DFT code gives the same barrier within 0.01, and the cause is unchecked. Scandium was left out of these rules after that was seen. The other nine missed by 0.07 on average, where their measured barriers average only 0.11 and none is over 0.25, so they miss the bar too. Of four barriers for electrons, two came out at about half the measured value, and one at over twice it. Larger barriers are unchecked, and the gaps weren't scored.", "properties": {"barrier for electrons": {"bar": "missed, with only four measured junctions against the six needed, which were 0.18 eV off on barriers that average 0.33", "least_change_taken_as_resolved": "0.35 eV"}, "barrier for holes": {"bar": "missed, with an error in a change of 0.25 eV, or 0.09 without one junction with scandium, where predicting no change has 0.17 and the bar is half of that", "least_change_taken_as_resolved": "0.35 eV"}}, "failed": {"barrier for holes, counting one junction with scandium, which was then left out of the family": "an error in a change of 0.25 eV, against a bar of 0.09 and 0.17 for predicting no change"}}, "limits": "The atoms are at rest and the interfaces abrupt. Each layer is taken as coherent and uniform, whether or not it could be grown so. This method's gaps are mostly too small, by up to about 0.3 eV in cubic III–V compounds, 0.5 in cubic II–VI ones and 0.9 in ZnO, so it can close a narrow gap that is really open. On this polar face the layers' polarisation gives them fields. The barriers are the steps at the interfaces, without those. In the first layer, the small cell lines indium up in a chain, which tends to lift and split its top valence levels. That is why the edges are from larger cells. The splitting and the structures that are shown, the superlattice's too, have the chain, and aren't the random alloy's. The random cells' standard errors are only from the scatter between them, and their edges aren't known to have converged with their size. In the first layer, the highest level of some random cells is a tail state with little of Γ's weight, and their band itself lies lower. The line-up is the mean over two cuts of the alloy's cell, of which the first is shown. The check against measurements was made without the larger cells, so it doesn't test that step.", "definition": "A barrier is the step in energy that a carrier meets in passing from the first layer into the second, as the mean of the superlattice's two interfaces. For electrons it is the second layer's conduction edge less the first's, and for holes the first layer's valence edge less the second's.", "barriers_eV": {"HSE06": {"electrons": 1.127, "holes": 0.411}, "HSE06 with spin–orbit coupling": {"electrons": 1.127, "holes": 0.409}}, "alignment_as_calculated": "of type I, with both carriers in the first layer", "fields_along_0001_in_the_superlattices_layers_MV_per_cm": [-4.3, 4.9], "first_layer": {"material": "In0.125Al0.6875Ga0.1875N", "cell": "one special quasirandom structure of 32 atoms, and 6 random cells of 256 for its edges", "unstrained_a_by_Vegards_law_A": 3.172, "mean_strain_in_plane_percent": -2.21, "strain_along_growth_axis_percent": 1.64, "mean_tensile_stress_in_plane_GPa": -9.7, "mean_bond_lengths_A": {"Al–N": 1.883, "Ga–N": 1.938, "In–N": 2.076}, "band_gap_eV": {"HSE06": 4.099, "HSE06 with spin–orbit coupling": 4.1}, "standard_errors_of_the_random_cells_mean_eV": {"valence_edge": 0.018, "conduction_edge": 0.006, "gap": 0.022}, "small_cells_HSE06_valleys_above_its_own_conduction_edge_eV": {"Γ": [0.0], "U": [1.52, 1.47, 1.46], "K": [1.79], "M": [2.48, 2.35, 2.34]}, "small_cells_r2SCAN_splitting_of_top_two_valence_bands_by_strain_and_its_low_symmetry_eV": 0.227, "small_cells_own_highest_level_above_the_valence_edge_eV": 0.467, "structure_before_relaxing": {"cell_A": [[6.204, 0.0, 0.0], [-3.102, 5.373, 0.0], [0.0, 0.0, 10.344]], "symbols": ["In", "N", "Al", "N", "Al", "N", "Al", "N", "In", "N", "Al", "N", "Ga", "N", "Al", "N", "Ga", "N", "Al", "N", "Al", "N", "Al", "N", "Al", "N", "Ga", "N", "Al", "N", "Al", "N"], "positions_A": [[-0.0, 1.791, 1.293], [-0.0, 1.791, 3.232], [1.551, 0.895, 3.879], [1.551, 0.895, 0.646], [-0.0, 1.791, 6.465], [-0.0, 1.791, 8.404], [1.551, 0.895, 9.051], [1.551, 0.895, 5.818], [-1.551, 4.477, 1.293], [-1.551, 4.477, 3.232], [-0.0, 3.582, 3.879], [-0.0, 3.582, 0.646], [-1.551, 4.477, 6.465], [-1.551, 4.477, 8.404], [-0.0, 3.582, 9.051], [-0.0, 3.582, 5.818], [3.102, 1.791, 1.293], [3.102, 1.791, 3.232], [4.653, 0.895, 3.879], [4.653, 0.895, 0.646], [3.102, 1.791, 6.465], [3.102, 1.791, 8.404], [4.653, 0.895, 9.051], [4.653, 0.895, 5.818], [1.551, 4.477, 1.293], [1.551, 4.477, 3.232], [3.102, 3.582, 3.879], [3.102, 3.582, 0.646], [1.551, 4.477, 6.465], [1.551, 4.477, 8.404], [3.102, 3.582, 9.051], [3.102, 3.582, 5.818]]}, "structure_after_relaxing": {"cell_A": [[6.204, 0.0, 0.0], [-3.102, 5.373, 0.0], [0.0, 0.0, 10.373]], "symbols": ["In", "N", "Al", "N", "Al", "N", "Al", "N", "In", "N", "Al", "N", "Ga", "N", "Al", "N", "Ga", "N", "Al", "N", "Al", "N", "Al", "N", "Al", "N", "Ga", "N", "Al", "N", "Al", "N"], "positions_A": [[0.004, 1.794, 1.356], [0.001, 1.791, 3.479], [1.566, 0.908, 4.007], [1.639, 0.956, 0.444], [-0.009, 1.788, 6.482], [-0.013, 1.787, 8.384], [1.559, 0.909, 8.977], [1.561, 0.939, 5.884], [-1.54, 4.484, 1.339], [-1.515, 4.5, 3.462], [0.025, 3.593, 3.991], [0.125, 3.646, 0.471], [-1.552, 4.473, 6.504], [-1.56, 4.469, 8.455], [0.017, 3.583, 8.994], [0.046, 3.569, 5.871], [3.103, 1.785, 1.264], [3.096, 1.744, 3.265], [4.635, 0.878, 3.945], [4.577, 0.81, 0.536], [3.112, 1.788, 6.503], [3.115, 1.797, 8.382], [4.643, 0.887, 9.016], [4.642, 0.886, 5.85], [1.542, 4.477, 1.245], [1.507, 4.497, 3.2], [3.071, 3.572, 3.94], [2.987, 3.555, 0.554], [1.552, 4.485, 6.505], [1.559, 4.483, 8.379], [3.082, 3.573, 9.029], [3.057, 3.558, 5.886]]}}, "second_layer": {"material": "AlN", "cell": "four atoms", "unstrained_a_by_Vegards_law_A": 3.102, "mean_strain_in_plane_percent": 0.0, "strain_along_growth_axis_percent": 0.0, "mean_tensile_stress_in_plane_GPa": 0.0, "mean_bond_lengths_A": {"Al–N": 1.888}, "band_gap_eV": {"HSE06": 5.637, "HSE06 with spin–orbit coupling": 5.636}, "HSE06_valleys_above_conduction_edge_eV": {"Γ": [-0.0], "U": [0.67, 0.67, 0.67], "K": [0.71], "M": [1.55, 1.55, 1.55]}, "r2SCAN_splitting_of_top_two_valence_bands_eV": 0.223, "structure_before_relaxing": {"cell_A": [[3.102, 0.0, 0.0], [-1.551, 2.686, 0.0], [0.0, 0.0, 4.97]], "symbols": ["Al", "N", "Al", "N"], "positions_A": [[-0.0, 1.791, 1.242], [-0.0, 1.791, 3.106], [1.551, 0.895, 3.728], [1.551, 0.895, 0.621]]}, "structure_after_relaxing": {"cell_A": [[3.102, 0.0, 0.0], [-1.551, 2.686, 0.0], [0.0, 0.0, 4.97]], "symbols": ["Al", "N", "Al", "N"], "positions_A": [[0.0, 1.791, 1.226], [-0.0, 1.791, 3.123], [1.551, 0.895, 3.711], [1.551, 0.895, 0.638]]}}, "superlattice_before_relaxing": {"cell_A": [[6.204, 0.0, 0.0], [-3.102, 5.373, 0.0], [0.0, 0.0, 30.47]], "symbols": ["In", "N", "Al", "N", "Al", "N", "Al", "N", "In", "N", "Al", "N", "Ga", "N", "Al", "N", "Ga", "N", "Al", "N", "Al", "N", "Al", "N", "Al", "N", "Ga", "N", "Al", "N", "Al", "N", "In", "N", "Al", "N", "In", "N", "Al", "N", "Ga", "N", "Al", "N", "Al", "N", "Ga", "N", "Al", "N", "Al", "N", "Al", "N", "Al", "N", "Al", "N", "Al", "N", "Al", "N", "Al", "N", "Al", "N", "Al", "N", "Al", "N", "Al", "N", "Al", "N", "Al", "N", "Al", "N", "Al", "N", "Al", "N", "Al", "N", "Al", "N", "Al", "N", "Al", "N", "Al", "N", "Al", "N", "Al", "N"], "positions_A": [[0.004, 1.794, 1.356], [0.001, 1.791, 3.479], [1.566, 0.908, 4.007], [1.639, 0.956, 0.444], [-0.009, 1.788, 6.482], [-0.013, 1.787, 8.384], [1.559, 0.909, 8.977], [1.561, 0.939, 5.884], [-1.54, 4.484, 1.339], [-1.515, 4.5, 3.462], [0.025, 3.593, 3.991], [0.125, 3.646, 0.471], [-1.552, 4.473, 6.504], [-1.56, 4.469, 8.455], [0.017, 3.583, 8.994], [0.046, 3.569, 5.871], [3.103, 1.785, 1.264], [3.096, 1.744, 3.265], [4.635, 0.878, 3.945], [4.577, 0.81, 0.536], [3.112, 1.788, 6.503], [3.115, 1.797, 8.382], [4.643, 0.887, 9.016], [4.642, 0.886, 5.85], [1.542, 4.477, 1.245], [1.507, 4.497, 3.2], [3.071, 3.572, 3.94], [2.987, 3.555, 0.554], [1.552, 4.485, 6.505], [1.559, 4.483, 8.379], [3.082, 3.573, 9.029], [3.057, 3.558, 5.886], [0.004, 1.794, 11.729], [0.001, 1.791, 13.852], [1.566, 0.908, 14.38], [1.639, 0.956, 10.817], [-1.54, 4.484, 11.713], [-1.515, 4.5, 13.835], [0.025, 3.593, 14.364], [0.125, 3.646, 10.844], [3.103, 1.785, 11.637], [3.096, 1.744, 13.638], [4.635, 0.878, 14.319], [4.577, 0.81, 10.909], [1.542, 4.477, 11.618], [1.507, 4.497, 13.573], [3.071, 3.572, 14.313], [2.987, 3.555, 10.927], [-0.0, 1.791, 16.786], [-0.0, 1.791, 18.683], [1.551, 0.895, 19.271], [1.551, 0.895, 16.198], [-0.0, 1.791, 21.756], [-0.0, 1.791, 23.653], [1.551, 0.895, 24.241], [1.551, 0.895, 21.168], [-0.0, 1.791, 26.726], [-0.0, 1.791, 28.623], [1.551, 0.895, 29.211], [1.551, 0.895, 26.138], [-1.551, 4.477, 16.786], [-1.551, 4.477, 18.683], [-0.0, 3.582, 19.271], [-0.0, 3.582, 16.198], [-1.551, 4.477, 21.756], [-1.551, 4.477, 23.653], [-0.0, 3.582, 24.241], [-0.0, 3.582, 21.168], [-1.551, 4.477, 26.726], [-1.551, 4.477, 28.623], [-0.0, 3.582, 29.211], [-0.0, 3.582, 26.138], [3.102, 1.791, 16.786], [3.102, 1.791, 18.683], [4.653, 0.895, 19.271], [4.653, 0.895, 16.198], [3.102, 1.791, 21.756], [3.102, 1.791, 23.653], [4.653, 0.895, 24.241], [4.653, 0.895, 21.168], [3.102, 1.791, 26.726], [3.102, 1.791, 28.623], [4.653, 0.895, 29.211], [4.653, 0.895, 26.138], [1.551, 4.477, 16.786], [1.551, 4.477, 18.683], [3.102, 3.582, 19.271], [3.102, 3.582, 16.198], [1.551, 4.477, 21.756], [1.551, 4.477, 23.653], [3.102, 3.582, 24.241], [3.102, 3.582, 21.168], [1.551, 4.477, 26.726], [1.551, 4.477, 28.623], [3.102, 3.582, 29.211], [3.102, 3.582, 26.138]]}, "superlattice_after_relaxing": {"cell_A": [[6.204, 0.0, 0.0], [-3.102, 5.373, 0.0], [0.0, 0.0, 30.47]], "symbols": ["In", "N", "Al", "N", "Al", "N", "Al", "N", "In", "N", "Al", "N", "Ga", "N", "Al", "N", "Ga", "N", "Al", "N", "Al", "N", "Al", "N", "Al", "N", "Ga", "N", "Al", "N", "Al", "N", "In", "N", "Al", "N", "In", "N", "Al", "N", "Ga", "N", "Al", "N", "Al", "N", "Ga", "N", "Al", "N", "Al", "N", "Al", "N", "Al", "N", "Al", "N", "Al", "N", "Al", "N", "Al", "N", "Al", "N", "Al", "N", "Al", "N", "Al", "N", "Al", "N", "Al", "N", "Al", "N", "Al", "N", "Al", "N", "Al", "N", "Al", "N", "Al", "N", "Al", "N", "Al", "N", "Al", "N", "Al", "N"], "positions_A": [[0.003, 1.793, 1.398], [0.001, 1.79, 3.523], [1.566, 0.908, 4.039], [1.64, 0.949, 0.51], [-0.009, 1.788, 6.496], [-0.013, 1.788, 8.396], [1.56, 0.911, 8.972], [1.562, 0.94, 5.915], [-1.543, 4.48, 1.393], [-1.515, 4.499, 3.513], [0.025, 3.591, 4.025], [0.122, 3.649, 0.536], [-1.552, 4.473, 6.517], [-1.558, 4.47, 8.468], [0.019, 3.584, 8.991], [0.048, 3.569, 5.903], [3.102, 1.785, 1.31], [3.096, 1.743, 3.312], [4.636, 0.878, 3.977], [4.575, 0.807, 0.602], [3.113, 1.789, 6.519], [3.117, 1.798, 8.395], [4.645, 0.888, 9.014], [4.642, 0.885, 5.879], [1.541, 4.476, 1.297], [1.506, 4.496, 3.249], [3.07, 3.571, 3.972], [2.986, 3.555, 0.616], [1.553, 4.486, 6.521], [1.56, 4.485, 8.392], [3.082, 3.574, 9.026], [3.057, 3.558, 5.916], [0.005, 1.797, 11.71], [0.003, 1.794, 13.835], [1.568, 0.908, 14.344], [1.641, 0.961, 10.812], [-1.54, 4.486, 11.686], [-1.515, 4.501, 13.807], [0.023, 3.597, 14.331], [0.129, 3.649, 10.84], [3.104, 1.789, 11.62], [3.097, 1.748, 13.622], [4.636, 0.88, 14.284], [4.578, 0.812, 10.907], [1.544, 4.479, 11.605], [1.509, 4.498, 13.558], [3.074, 3.576, 14.286], [2.985, 3.557, 10.922], [-0.003, 1.791, 16.779], [-0.004, 1.79, 18.669], [1.548, 0.895, 19.27], [1.563, 0.903, 16.218], [0.001, 1.791, 21.752], [0.001, 1.79, 23.632], [1.55, 0.894, 24.23], [1.549, 0.895, 21.153], [-0.007, 1.788, 26.704], [-0.012, 1.786, 28.588], [1.56, 0.901, 29.141], [1.549, 0.893, 26.114], [-1.545, 4.48, 16.792], [-1.551, 4.477, 18.676], [-0.002, 3.58, 19.273], [0.015, 3.592, 16.21], [-1.551, 4.478, 21.75], [-1.551, 4.477, 23.631], [-0.002, 3.58, 24.227], [-0.001, 3.58, 21.155], [-1.557, 4.471, 26.706], [-1.561, 4.468, 28.592], [0.012, 3.587, 29.157], [-0.003, 3.58, 26.109], [3.106, 1.788, 16.814], [3.106, 1.79, 18.69], [4.656, 0.897, 19.282], [4.641, 0.885, 16.181], [3.1, 1.79, 21.75], [3.099, 1.789, 23.63], [4.652, 0.894, 24.22], [4.654, 0.896, 21.161], [3.106, 1.793, 26.691], [3.111, 1.796, 28.568], [4.64, 0.883, 29.182], [4.652, 0.895, 26.097], [1.549, 4.483, 16.82], [1.551, 4.48, 18.694], [3.105, 3.583, 19.278], [3.092, 3.579, 16.238], [1.55, 4.476, 21.749], [1.549, 4.475, 23.63], [3.102, 3.581, 24.219], [3.102, 3.582, 21.158], [1.554, 4.478, 26.687], [1.557, 4.479, 28.56], [3.085, 3.575, 29.188], [3.102, 3.581, 26.096]]}, "run_times": ["r²SCAN+rVV10 relaxation of the 32-atom cell in our DFT code (32 atoms): 22 s on 16 vCPUs (Intel Xeon).", "HSE06 levels of the 32-atom cell in our DFT code (32 atoms): 29 s on 16 vCPUs (AMD EPYC).", "r²SCAN+rVV10 relaxation of a random cell of 256 atoms in our DFT code, 6 runs (256 atoms): 97 to 256 s each on 32 vCPUs (AMD EPYC, Intel Xeon).", "HSE06 levels of a random cell of 256 atoms in our DFT code, 6 runs (256 atoms): 89 to 193 s each on 32 vCPUs (AMD EPYC, Intel Xeon)."]}